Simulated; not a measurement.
{"formula": "ErPt3", "space_group": "Pm-3m", "property": "relaxed structure and ground state", "method": {"name": "r²SCANh", "program": "our DFT code", "in_general": "The crystal is relaxed with density functional theory in our DFT code, a plane-wave PAW code, using r²SCANh, a hybrid of r²SCAN with a tenth of exact exchange, with spin. DFT starts from a learned potential's guess (PET-MAD or PET-OMat) where that lies near the starting structure, and from the starting structure too where the guess goes far. A few collinear magnetic orders are tried wherever a moment survives, and the relaxation keeps the starting symmetry unless such an order lowers it. All this is at 0 K, for perfectly ordered crystals, without zero-point energy, spin–orbit coupling, a Hubbard U or long-range dispersion forces. Here r²SCAN relaxes each crystal first and searches its magnetic orders. r²SCANh then relaxes it again on a coarser k-mesh, and its energy is corrected to the usual mesh by the change that r²SCAN shows between the two. That leaves an error of about 2 meV per atom in an insulator, and up to 20 in a metal. Where both functionals give a crystal no moments and a gap of over 0.15 eV, and r²SCAN shows that the coarser mesh displaces its structure, that is corrected in the same way.", "caveats": ["Holding 4f in the core can leave false steps in formation energy against La and Lu, which keep it in the valence. We haven't measured them in r²SCANh. A frozen 4f shell overstates the lanthanides' contraction. In our r²SCAN tests against measured cells, insulators' volumes were typically 2% too large with Pr or Nd and 1 to 2% too small with Dy to Tm, against 0.5% too large with Y, La or Lu.", "Our PAW files hold the 4f electrons of Er in the core, as those of a trivalent ion, so its 4f moments and levels are left out unless a method treats that shell by name."]}, "notes": ["Er is calculated as trivalent, with its 4f electrons held in the core, so their moment and levels are left out. Its PAW file is pslibrary's, regenerated by Quantum ESPRESSO 7.5's atomic code with an added f projector that was set by agreement with VASP.", "Holding 4f in the core can leave false steps in formation energy against La and Lu, which keep it in the valence. We haven't measured them in r²SCANh. A frozen 4f shell overstates the lanthanides' contraction. In our r²SCAN tests against measured cells, insulators' volumes were typically 2% too large with Pr or Nd and 1 to 2% too small with Dy to Tm, against 0.5% too large with Y, La or Lu.", "r²SCANh began from r²SCAN's result, and ran on a coarser k-mesh. Its energy is corrected to the usual mesh by the change that r²SCAN shows between the two, which in a metal leaves it uncertain by 5 to 20 meV per atom."], "values": {"volume_Å3_per_atom": 16.68, "density_g_per_cm3": 18.73, "band_gap_eV": 0.0, "magnetic_order_without_4f_moments": "none"}, "structure": {"cell": {"a": 4.056}, "sites": [["Er", "1a", 0, 0, 0], ["Pt", "3c", 0, 0.5, 0.5]], "relaxed_in": "r²SCANh", "starting_structure": "a measured one from the Crystallography Open Database", "before_relaxation": {"space_group": "Pm-3m", "cell": {"a": 4.052}, "sites": [["Er", "1a", 0, 0, 0], ["Pt", "3c", 0, 0.5, 0.5]]}}, "measured": ["Measured at an unlisted temperature: a = 4.052 Å (Erdmann and Keller, Journal of Solid State Chemistry 7, 40, 1973; COD 1524324). The relaxed volume is 0.3% larger."], "notes_on_the_results": {"notes": ["Relaxed ErPt₃: space group Pm-3m, 4 atoms in the primitive cell, 16.68 Å³ per atom, 18.73 g/cm³", "Neighbours: Er has 12 Pt at 2.87 Å [cuboctahedron]. Pt has 4 Er at 2.87 Å and 8 Pt at 2.87 Å [cuboctahedron].", "Formation energy: −1.210 eV per atom, from hcp Er (space group P6_3/mmc) and fcc Pt (space group Fm-3m, ferromagnetic in the lowest state that our search found in r²SCANh, unlike the real metal).", "Magnetism: no moments. Er's 4f moment is left out, since its 4f electrons are held in the core. No lower state with moments came from a search in r²SCAN, or from a start with high spins in r²SCANh.", "r²SCAN had relaxed the crystal to 16.81 Å³ per atom.", "Band gap (r²SCANh): none, so it is a metal."]}, "run_times": {"this_calculation": ["The learned potential PET-OMat, first guess at the structure, which DFT may not use (4 atoms): 12 s on 4 vCPUs (Intel Xeon).", "Our DFT code, r²SCAN single point, 6 runs (4 atoms): from 2 s (500 k-points) to 7 s (500 k-points, spin-polarised, light settings) on 4 vCPUs (AMD EPYC), summing to 28 s.", "Our DFT code, r²SCAN relaxation, 2 runs (4 atoms): 8 s (9×9×9 k-mesh, 5 steps) and 14 s (3,456 k-points, 4 steps) on 4 vCPUs (AMD EPYC).", "Our DFT code, r²SCANh single point, 3 runs (4 atoms, 500 k-points): from 24 s to 92 s (spin-polarised) on 16 vCPUs (AMD EPYC), summing to 3.5 min.", "Our DFT code, r²SCANh relaxation (4 atoms, 500 k-points, 4 steps): 70 s on 16 vCPUs (AMD EPYC).", "Together these used 78 vCPU-minutes."]}}